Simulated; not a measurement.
{"material": "amorphous Nb₀.₈Ho₀.₂O₂.₃ on GaN", "family": "amorphous insulators on GaN and silicon carbide", "design": {"channel": "GaN", "host": "Nb", "guest": "Ho", "share": 0.2, "nitrogen": 0}, "what": "one periodic stack of amorphous Nb₀.₈Ho₀.₂O₂.₃ and GaN(0001), with two interfaces", "formula": "Ga120Ho6Nb24H18N120O78", "method": "Quenched from the melt with the learned potential PET-MAD, and partly relaxed in r²SCAN (our DFT code) with the channel's inner planes held. The barriers use this stack's line-up, HSE06 edges for the channel, and dielectric-dependent PBE0 edges for the vibrating glass. The channel is two mirrored halves, whose backs are capped with hydrogen and face each other across a gap.", "check_against_measurements": {"summary": "Barriers for holes were compared with 18 photoemission values from three groups, mostly of simple oxides on GaN. A change of insulator within one group's values was 0.63 eV off, against 1.03 eV for predicting no change, but among the metal oxides alone it was hardly better than predicting no change. Barriers for electrons failed the same check (1.6 eV off, no better than no change), and oxynitrides, the interface's own dipole and the other properties are unchecked.", "properties": {"barrier for holes": {"bar": "missed, with an error in a change of 0.63 eV, where 0.5 was allowed and predicting no change gives 1.03", "least_change_taken_as_resolved": "0.65 eV"}}, "failed": {"barrier for electrons": "an error in a change of 1.63 eV, against a bar of 0.50 and 1.60 for predicting no change"}}, "known_limit": "Against 12 measured cases on GaN and SiC, ten of this method's conduction edges were within about 0.8 eV, as often high as low. MgO's was about 3 eV too low, and that of an oxide of Al and Ti 1.5 eV too high. So a change in the barrier for electrons between insulators was no better than predicting none. Where our DFT code holds a lanthanide's 4f shell in the core, it uses pslibrary's PAW files with an added f projector. That projector was set by agreement with VASP, so a repeat in VASP isn't wholly independent.", "caveats": ["The learned potential treated Ho as Y. DFT has Ho with its 4f shell in the core, so the edges leave out any 4f levels.", "By our own rule, a cell is partly crystallised if its cations' strongest Bragg peak is over half a perfect crystal's. Glassy ones have 0.15 to 0.4 of it, and some lie between.", "The hybrid's gaps of these glasses can miss those of real films by about 2 eV either way. Silica's is 9.9 eV against a measured 8.9 (Afanas'ev and Stesmans, 2000), and MgO's barriers on GaN are 2.3 eV for holes and 0.1 for electrons, against a measured 1.2 and 2.8 (Supardan and colleagues, 2019)."], "quench_ps": 13.8, "partly_crystallised": false, "strongest_bragg_peak_of_the_cations": 0.346, "barriers_ev": {"electrons": 0.913, "holes": 1.243}, "r2scan_gap_at_one_k_point_ev": 2.079, "largest_force_left_ev_angstrom": 0.254, "structure_from_learned_potential": {"lattice_angstrom": [[9.567, 5.524, 0.0], [-9.567, 5.524, 0.0], [0.0, 0.0, 48.084]], "sites_fractional": [["Ga", 0.0018, 0.501, 0.5838], ["Ga", 0.166, 0.8366, 0.5831], ["Ga", 0.0005, 0.0005, 0.5833], ["Ga", 0.1713, 0.3371, 0.5837], ["Ga", 0.339, 0.6678, 0.5833], ["Ga", 0.3442, 0.1731, 0.5832], ["Ga", 0.5031, 0.5004, 0.5844], ["Ga", 0.6713, 0.8374, 0.584], ["Ga", 0.5025, 0.9964, 0.5825], ["Ga", 0.6722, 0.3379, 0.5845], ["Ga", 0.8387, 0.6684, 0.585], ["Ga", 0.8373, 0.1679, 0.5836], ["N", 0.1707, 0.6693, 0.5715], ["N", 0.3367, 0.0017, 0.5701], ["N", 0.1714, 0.1681, 0.5716], ["N", 0.338, 0.5013, 0.5697], ["N", 0.5044, 0.832, 0.5692], ["N", 0.5075, 0.3389, 0.5695], ["N", 0.6707, 0.6687, 0.5721], ["N", 0.8356, 0.0017, 0.5695], ["N", 0.6692, 0.1685, 0.5714], ["N", 0.8371, 0.5028, 0.57], ["N", 0.9997, 0.8344, 0.5695], ["N", 0.0036, 0.3352, 0.5706], ["Ga", 0.1673, 0.667, 0.5301], ["Ga", 0.3337, 0.0002, 0.5296], ["Ga", 0.1673, 0.1668, 0.5301], ["Ga", 0.3344, 0.5002, 0.5296], ["Ga", 0.5007, 0.8328, 0.5292], ["Ga", 0.5014, 0.3345, 0.5295], ["Ga", 0.6674, 0.6669, 0.5305], ["Ga", 0.8333, 0.9999, 0.5294], ["Ga", 0.6671, 0.1674, 0.5301], ["Ga", 0.8335, 0.5006, 0.5298], ["Ga", 0.9993, 0.833, 0.5295], ["Ga", 0.0005, 0.3336, 0.5298], ["N", 0.0, 0.5, 0.5162], ["N", 0.1667, 0.8333, 0.5162], ["N", 0.0, 0.0, 0.5162], ["N", 0.1667, 0.3333, 0.5162], ["N", 0.3333, 0.6667, 0.5162], ["N", 0.3333, 0.1667, 0.5162], ["N", 0.5, 0.5, 0.5162], ["N", 0.6667, 0.8333, 0.5162], ["N", 0.5, 0.0, 0.5162], ["N", 0.6667, 0.3333, 0.5162], ["N", 0.8333, 0.6667, 0.5162], ["N", 0.8333, 0.1667, 0.5162], ["Ga", 0.0, 0.5, 0.4755], ["Ga", 0.1667, 0.8333, 0.4755], ["Ga", 0.0, 0.0, 0.4755], ["Ga", 0.1667, 0.3333, 0.4755], ["Ga", 0.3333, 0.6667, 0.4755], ["Ga", 0.3333, 0.1667, 0.4755], ["Ga", 0.5, 0.5, 0.4755], ["Ga", 0.6667, 0.8333, 0.4755], ["Ga", 0.5, 0.0, 0.4755], ["Ga", 0.6667, 0.3333, 0.4755], ["Ga", 0.8333, 0.6667, 0.4755], ["Ga", 0.8333, 0.1667, 0.4755], ["N", 0.1667, 0.6667, 0.4622], ["N", 0.3333, 1.0, 0.4622], ["N", 0.1667, 0.1667, 0.4622], ["N", 0.3333, 0.5, 0.4622], ["N", 0.5, 0.8333, 0.4622], ["N", 0.5, 0.3333, 0.4622], ["N", 0.6667, 0.6667, 0.4622], ["N", 0.8333, 1.0, 0.4622], ["N", 0.6667, 0.1667, 0.4622], ["N", 0.8333, 0.5, 0.4622], ["N", 0.0, 0.8333, 0.4622], ["N", 1.0, 0.3333, 0.4622], ["Ga", 0.1667, 0.6667, 0.4215], ["Ga", 0.3333, 1.0, 0.4215], ["Ga", 0.1667, 0.1667, 0.4215], ["Ga", 0.3333, 0.5, 0.4215], ["Ga", 0.5, 0.8333, 0.4215], ["Ga", 0.5, 0.3333, 0.4215], ["Ga", 0.6667, 0.6667, 0.4215], ["Ga", 0.8333, 1.0, 0.4215], ["Ga", 0.6667, 0.1667, 0.4215], ["Ga", 0.8333, 0.5, 0.4215], ["Ga", 0.0, 0.8333, 0.4215], ["Ga", 1.0, 0.3333, 0.4215], ["N", 0.0, 0.5, 0.4082], ["N", 0.1667, 0.8333, 0.4082], ["N", 0.0, 0.0, 0.4082], ["N", 0.1667, 0.3333, 0.4082], ["N", 0.3333, 0.6667, 0.4082], ["N", 0.3333, 0.1667, 0.4082], ["N", 0.5, 0.5, 0.4082], ["N", 0.6667, 0.8333, 0.4082], ["N", 0.5, 0.0, 0.4082], ["N", 0.6667, 0.3333, 0.4082], ["N", 0.8333, 0.6667, 0.4082], ["N", 0.8333, 0.1667, 0.4082], ["Ga", 0.0, 0.5, 0.3675], ["Ga", 0.1667, 0.8333, 0.3675], ["Ga", 0.0, 0.0, 0.3675], ["Ga", 0.1667, 0.3333, 0.3675], ["Ga", 0.3333, 0.6667, 0.3675], ["Ga", 0.3333, 0.1667, 0.3675], ["Ga", 0.5, 0.5, 0.3675], ["Ga", 0.6667, 0.8333, 0.3675], ["Ga", 0.5, 0.0, 0.3675], ["Ga", 0.6667, 0.3333, 0.3675], ["Ga", 0.8333, 0.6667, 0.3675], ["Ga", 0.8333, 0.1667, 0.3675], ["N", 0.1667, 0.6667, 0.3541], ["N", 0.3333, 1.0, 0.3541], ["N", 0.1667, 0.1667, 0.3541], ["N", 0.3333, 0.5, 0.3541], ["N", 0.5, 0.8333, 0.3541], ["N", 0.5, 0.3333, 0.3541], ["N", 0.6667, 0.6667, 0.3541], ["N", 0.8333, 1.0, 0.3541], ["N", 0.6667, 0.1667, 0.3541], ["N", 0.8333, 0.5, 0.3541], ["N", 0.0, 0.8333, 0.3541], ["N", 1.0, 0.3333, 0.3541], ["H", 0.3333, 1.0, 0.3329], ["H", 0.1667, 0.1667, 0.3329], ["H", 0.3333, 0.5, 0.3329], ["H", 0.5, 0.8333, 0.3329], ["H", 0.6667, 0.6667, 0.3329], ["H", 0.6667, 0.1667, 0.3329], ["H", 0.8333, 0.5, 0.3329], ["H", 0.0, 0.8333, 0.3329], ["H", 1.0, 0.3333, 0.3329], ["Ga", 0.0001, 0.5008, 0.0002], ["Ga", 0.1693, 0.8321, 0.0009], ["Ga", 0.003, 0.0018, 0.9995], ["Ga", 0.1614, 0.3264, 0.0031], ["Ga", 0.3341, 0.6661, 0.0005], ["Ga", 0.3338, 0.1672, 0.002], ["Ga", 0.5001, 0.5023, 0.9996], ["Ga", 0.6714, 0.8367, 0.9993], ["Ga", 0.4991, 0.0045, 0.0003], ["Ga", 0.6677, 0.3367, 1.0], ["Ga", 0.8316, 0.6662, 0.9993], ["Ga", 0.8339, 0.171, 0.9994], ["N", 0.1674, 0.6641, 0.0141], ["N", 0.3326, 0.9994, 0.0142], ["N", 0.167, 0.1619, 0.0155], ["N", 0.3315, 0.4972, 0.0131], ["N", 0.5023, 0.8358, 0.012], ["N", 0.5012, 0.337, 0.0133], ["N", 0.6662, 0.6686, 0.0133], ["N", 0.8368, 0.0048, 0.0126], ["N", 0.666, 0.1693, 0.0136], ["N", 0.8356, 0.5033, 0.0132], ["N", 0.0003, 0.8317, 0.0125], ["N", 0.9979, 0.3358, 0.014], ["Ga", 0.1665, 0.6659, 0.0543], ["Ga", 0.3333, 0.9997, 0.0544], ["Ga", 0.1664, 0.1651, 0.055], ["Ga", 0.3336, 0.4997, 0.054], ["Ga", 0.5008, 0.834, 0.0535], ["Ga", 0.5006, 0.3342, 0.0539], ["Ga", 0.6668, 0.667, 0.0538], ["Ga", 0.8343, 0.0011, 0.0535], ["Ga", 0.6668, 0.1672, 0.0539], ["Ga", 0.8339, 0.5007, 0.0538], ["Ga", 1.0, 0.8331, 0.0535], ["Ga", 0.999, 0.3336, 0.0543], ["N", 0.0, 0.5, 0.0673], ["N", 0.1667, 0.8333, 0.0673], ["N", 0.0, 0.0, 0.0673], ["N", 0.1667, 0.3333, 0.0673], ["N", 0.3333, 0.6667, 0.0673], ["N", 0.3333, 0.1667, 0.0673], ["N", 0.5, 0.5, 0.0673], ["N", 0.6667, 0.8333, 0.0673], ["N", 0.5, 0.0, 0.0673], ["N", 0.6667, 0.3333, 0.0673], ["N", 0.8333, 0.6667, 0.0673], ["N", 0.8333, 0.1667, 0.0673], ["Ga", 0.0, 0.5, 0.108], ["Ga", 0.1667, 0.8333, 0.108], ["Ga", 0.0, 0.0, 0.108], ["Ga", 0.1667, 0.3333, 0.108], ["Ga", 0.3333, 0.6667, 0.108], ["Ga", 0.3333, 0.1667, 0.108], ["Ga", 0.5, 0.5, 0.108], ["Ga", 0.6667, 0.8333, 0.108], ["Ga", 0.5, 0.0, 0.108], ["Ga", 0.6667, 0.3333, 0.108], ["Ga", 0.8333, 0.6667, 0.108], ["Ga", 0.8333, 0.1667, 0.108], ["N", 0.1667, 0.6667, 0.1213], ["N", 0.3333, 1.0, 0.1213], ["N", 0.1667, 0.1667, 0.1213], ["N", 0.3333, 0.5, 0.1213], ["N", 0.5, 0.8333, 0.1213], ["N", 0.5, 0.3333, 0.1213], ["N", 0.6667, 0.6667, 0.1213], ["N", 0.8333, 1.0, 0.1213], ["N", 0.6667, 0.1667, 0.1213], ["N", 0.8333, 0.5, 0.1213], ["N", 0.0, 0.8333, 0.1213], ["N", 1.0, 0.3333, 0.1213], ["Ga", 0.1667, 0.6667, 0.162], ["Ga", 0.3333, 1.0, 0.162], ["Ga", 0.1667, 0.1667, 0.162], ["Ga", 0.3333, 0.5, 0.162], ["Ga", 0.5, 0.8333, 0.162], ["Ga", 0.5, 0.3333, 0.162], ["Ga", 0.6667, 0.6667, 0.162], ["Ga", 0.8333, 1.0, 0.162], ["Ga", 0.6667, 0.1667, 0.162], ["Ga", 0.8333, 0.5, 0.162], ["Ga", 0.0, 0.8333, 0.162], ["Ga", 1.0, 0.3333, 0.162], ["N", 0.0, 0.5, 0.1754], ["N", 0.1667, 0.8333, 0.1754], ["N", 0.0, 0.0, 0.1754], ["N", 0.1667, 0.3333, 0.1754], ["N", 0.3333, 0.6667, 0.1754], ["N", 0.3333, 0.1667, 0.1754], ["N", 0.5, 0.5, 0.1754], ["N", 0.6667, 0.8333, 0.1754], ["N", 0.5, 0.0, 0.1754], ["N", 0.6667, 0.3333, 0.1754], ["N", 0.8333, 0.6667, 0.1754], ["N", 0.8333, 0.1667, 0.1754], ["Ga", 0.0, 0.5, 0.2161], ["Ga", 0.1667, 0.8333, 0.2161], ["Ga", 0.0, 0.0, 0.2161], ["Ga", 0.1667, 0.3333, 0.2161], ["Ga", 0.3333, 0.6667, 0.2161], ["Ga", 0.3333, 0.1667, 0.2161], ["Ga", 0.5, 0.5, 0.2161], ["Ga", 0.6667, 0.8333, 0.2161], ["Ga", 0.5, 0.0, 0.2161], ["Ga", 0.6667, 0.3333, 0.2161], ["Ga", 0.8333, 0.6667, 0.2161], ["Ga", 0.8333, 0.1667, 0.2161], ["N", 0.1667, 0.6667, 0.2294], ["N", 0.3333, 1.0, 0.2294], ["N", 0.1667, 0.1667, 0.2294], ["N", 0.3333, 0.5, 0.2294], ["N", 0.5, 0.8333, 0.2294], ["N", 0.5, 0.3333, 0.2294], ["N", 0.6667, 0.6667, 0.2294], ["N", 0.8333, 1.0, 0.2294], ["N", 0.6667, 0.1667, 0.2294], ["N", 0.8333, 0.5, 0.2294], ["N", 0.0, 0.8333, 0.2294], ["N", 1.0, 0.3333, 0.2294], ["H", 0.3333, 1.0, 0.2506], ["H", 0.1667, 0.1667, 0.2506], ["H", 0.3333, 0.5, 0.2506], ["H", 0.5, 0.8333, 0.2506], ["H", 0.6667, 0.6667, 0.2506], ["H", 0.6667, 0.1667, 0.2506], ["H", 0.8333, 0.5, 0.2506], ["H", 0.0, 0.8333, 0.2506], ["H", 1.0, 0.3333, 0.2506], ["O", 0.9568, 0.1686, 0.6733], ["O", 0.2364, 0.0566, 0.92], ["O", 0.1083, 0.9442, 0.7217], ["Nb", 0.0397, 0.3423, 0.6904], ["O", 0.1038, 0.2715, 0.7734], ["O", 0.9392, 0.3318, 0.9091], ["O", 0.3735, 0.3637, 0.6686], ["O", 0.194, 0.8016, 0.9639], ["O", 0.6741, 0.8595, 0.623], ["O", 0.9869, 0.8806, 0.9078], ["O", 0.5054, 0.5093, 0.9075], ["Nb", 0.3369, 0.4897, 0.6464], ["O", 0.9797, 0.4983, 0.6218], ["O", 0.1967, 0.4801, 0.6726], ["Nb", 0.5405, 0.2948, 0.7475], ["O", 0.2636, 0.5671, 0.7484], ["Ho", 0.5272, 0.0038, 0.7085], ["Nb", 0.287, 0.6967, 0.8402], ["O", 0.4802, 0.9506, 0.6198], ["O", 0.2363, 0.8152, 0.86], ["O", 0.9681, 0.98, 0.6215], ["O", 0.4922, 0.4803, 0.6234], ["Nb", 0.3999, 0.5642, 0.9309], ["O", 0.7883, 0.4682, 0.9162], ["Nb", 0.8359, 0.0179, 0.6474], ["Nb", 0.2359, 0.1685, 0.853], ["O", 0.7084, 0.2098, 0.7032], ["O", 0.7855, 0.8584, 0.8601], ["O", 0.3826, 0.9535, 0.9104], ["Nb", 0.8442, 0.835, 0.937], ["O", 0.0056, 0.5084, 0.9599], ["O", 0.3755, 0.4818, 0.7853], ["Nb", 0.1997, 0.9108, 0.8896], ["O", 0.5723, 0.3786, 0.7855], ["O", 0.1135, 0.7319, 0.9104], ["Nb", 0.8115, 0.381, 0.7205], ["O", 0.4797, 0.8811, 0.7493], ["O", 0.9222, 0.5934, 0.7242], ["Nb", 0.4579, 0.4136, 0.8077], ["O", 0.6434, 0.1617, 0.9189], ["Ho", 0.3424, 0.0031, 0.6439], ["O", 0.6368, 0.4163, 0.7207], ["Nb", 0.8692, 0.5199, 0.6481], ["O", 0.5041, 0.7379, 0.9131], ["O", 0.3599, 0.2984, 0.7448], ["O", 0.494, 0.0262, 0.9621], ["Nb", 0.5242, 0.3435, 0.6489], ["O", 0.4098, 0.8851, 0.6716], ["O", 0.6713, 0.9637, 0.6699], ["O", 0.3696, 0.6621, 0.6214], ["O", 0.5081, 0.297, 0.9215], ["O", 0.8064, 0.6689, 0.9609], ["Ho", 0.5936, 0.6698, 0.8725], ["O", 0.1035, 0.2455, 0.9689], ["O", 0.3148, 0.2266, 0.8176], ["Nb", 0.0866, 0.7705, 0.7272], ["O", 0.2013, 0.3696, 0.6214], ["O", 0.9174, 0.4211, 0.677], ["O", 0.2976, 0.3343, 0.8699], ["O", 0.4746, 0.6645, 0.6665], ["Nb", 0.65, 0.4915, 0.932], ["Ho", 0.2657, 0.1537, 0.7032], ["Nb", 0.306, 0.7451, 0.7595], ["O", 0.1521, 0.8667, 0.6204], ["O", 0.2292, 0.559, 0.9151], ["O", 0.1646, 0.2937, 0.7134], ["O", 0.9803, 0.3696, 0.726], ["O", 0.0366, 0.1523, 0.8579], ["O", 0.3281, 0.6505, 0.9617], ["O", 0.6901, 0.4681, 0.6674], ["Nb", 0.1637, 0.1766, 0.9398], ["O", 0.0023, 0.9757, 0.9605], ["Ho", 0.124, 0.3623, 0.8859], ["O", 0.8452, 0.1473, 0.6214], ["Ho", 0.608, 0.9498, 0.9306], ["O", 0.1668, 0.5197, 0.8518], ["O", 0.8145, 0.1959, 0.9622], ["Nb", 0.9354, 0.9835, 0.8798], ["O", 0.2516, 0.7749, 0.7184], ["O", 0.4532, 0.7344, 0.8542], ["O", 0.7362, 0.6773, 0.9131], ["O", 0.6836, 0.3706, 0.9624], ["Nb", 0.5081, 0.8251, 0.6474], ["Nb", 0.1581, 0.6541, 0.9402], ["O", 0.3382, 0.0988, 0.8702], ["O", 0.164, 0.9955, 0.6675], ["Nb", 0.4295, 0.114, 0.9337], ["O", 0.865, 0.6746, 0.6236], ["O", 0.045, 0.1446, 0.9102], ["O", 0.8755, 0.8842, 0.6678], ["O", 0.3086, 0.7263, 0.8006], ["O", 0.325, 0.1638, 0.9637], ["O", 0.0883, 0.9583, 0.8628], ["O", 0.795, 0.9477, 0.9121], ["O", 0.6879, 0.3701, 0.6227], ["O", 0.144, 0.7727, 0.7645], ["O", 0.4347, 0.1182, 0.7297], ["Nb", 0.8067, 0.3121, 0.9335], ["Nb", 0.0041, 0.853, 0.6487], ["O", 0.7212, 0.3018, 0.7546], ["O", 0.4018, 0.1947, 0.6202], ["O", 0.9876, 0.6936, 0.6686], ["O", 0.6988, 0.8568, 0.9609], ["O", 0.4581, 0.1853, 0.6732], ["Nb", 0.2351, 0.3769, 0.7514], ["O", 0.267, 0.3588, 0.9265], ["O", 0.5525, 0.5307, 0.8367], ["O", 0.5049, 0.5234, 0.9607]]}, "structure_after_r2scan": {"lattice_angstrom": [[9.567, 5.524, 0.0], [-9.567, 5.524, 0.0], [0.0, 0.0, 48.084]], "sites_fractional": [["Ga", 0.9989, 0.5002, 0.5833], ["Ga", 0.1627, 0.8363, 0.5832], ["Ga", 0.9968, 0.9995, 0.5834], ["Ga", 0.1687, 0.3366, 0.5838], ["Ga", 0.3357, 0.6672, 0.5835], ["Ga", 0.3418, 0.1728, 0.5834], ["Ga", 0.4997, 0.5, 0.5852], ["Ga", 0.6673, 0.8369, 0.5841], ["Ga", 0.498, 0.9955, 0.5829], ["Ga", 0.6684, 0.3386, 0.5847], ["Ga", 0.8351, 0.6676, 0.5848], ["Ga", 0.8339, 0.1671, 0.5835], ["N", 0.1679, 0.6691, 0.5714], ["N", 0.3334, 0.0016, 0.5701], ["N", 0.1687, 0.1674, 0.5718], ["N", 0.3358, 0.5013, 0.5699], ["N", 0.501, 0.832, 0.5693], ["N", 0.5044, 0.3392, 0.5698], ["N", 0.667, 0.6681, 0.5722], ["N", 0.8321, 0.0009, 0.5695], ["N", 0.6654, 0.1684, 0.5717], ["N", 0.8339, 0.5022, 0.5699], ["N", 0.9964, 0.8338, 0.5695], ["N", 0.0009, 0.3342, 0.5705], ["Ga", 0.1671, 0.6671, 0.5301], ["Ga", 0.3333, 0.0003, 0.5297], ["Ga", 0.167, 0.1667, 0.5303], ["Ga", 0.3343, 0.5003, 0.5297], ["Ga", 0.5004, 0.8329, 0.5293], ["Ga", 0.5011, 0.3348, 0.5297], ["Ga", 0.6667, 0.6667, 0.5306], ["Ga", 0.8329, 0.9998, 0.5294], ["Ga", 0.6665, 0.1674, 0.5303], ["Ga", 0.8331, 0.5005, 0.5297], ["Ga", 0.999, 0.833, 0.5295], ["Ga", 0.0002, 0.3334, 0.5298], ["N", 0.0, 0.5, 0.5162], ["N", 0.1667, 0.8333, 0.5162], ["N", 0.0, 0.0, 0.5162], ["N", 0.1667, 0.3333, 0.5162], ["N", 0.3333, 0.6667, 0.5162], ["N", 0.3333, 0.1667, 0.5162], ["N", 0.5, 0.5, 0.5162], ["N", 0.6667, 0.8333, 0.5162], ["N", 0.5, 0.0, 0.5162], ["N", 0.6667, 0.3333, 0.5162], ["N", 0.8333, 0.6667, 0.5162], ["N", 0.8333, 0.1667, 0.5162], ["Ga", 0.0, 0.5, 0.4755], ["Ga", 0.1667, 0.8333, 0.4755], ["Ga", 0.0, 0.0, 0.4755], ["Ga", 0.1667, 0.3333, 0.4755], ["Ga", 0.3333, 0.6667, 0.4755], ["Ga", 0.3333, 0.1667, 0.4755], ["Ga", 0.5, 0.5, 0.4755], ["Ga", 0.6667, 0.8333, 0.4755], ["Ga", 0.5, 0.0, 0.4755], ["Ga", 0.6667, 0.3333, 0.4755], ["Ga", 0.8333, 0.6667, 0.4755], ["Ga", 0.8333, 0.1667, 0.4755], ["N", 0.1667, 0.6667, 0.4622], ["N", 0.3333, 1.0, 0.4622], ["N", 0.1667, 0.1667, 0.4622], ["N", 0.3333, 0.5, 0.4622], ["N", 0.5, 0.8333, 0.4622], ["N", 0.5, 0.3333, 0.4622], ["N", 0.6667, 0.6667, 0.4622], ["N", 0.8333, 1.0, 0.4622], ["N", 0.6667, 0.1667, 0.4622], ["N", 0.8333, 0.5, 0.4622], ["N", 0.0, 0.8333, 0.4622], ["N", 1.0, 0.3333, 0.4622], ["Ga", 0.1667, 0.6667, 0.4215], ["Ga", 0.3333, 1.0, 0.4215], ["Ga", 0.1667, 0.1667, 0.4215], ["Ga", 0.3333, 0.5, 0.4215], ["Ga", 0.5, 0.8333, 0.4215], ["Ga", 0.5, 0.3333, 0.4215], ["Ga", 0.6667, 0.6667, 0.4215], ["Ga", 0.8333, 1.0, 0.4215], ["Ga", 0.6667, 0.1667, 0.4215], ["Ga", 0.8333, 0.5, 0.4215], ["Ga", 0.0, 0.8333, 0.4215], ["Ga", 1.0, 0.3333, 0.4215], ["N", 0.0, 0.5, 0.4082], ["N", 0.1667, 0.8333, 0.4082], ["N", 0.0, 0.0, 0.4082], ["N", 0.1667, 0.3333, 0.4082], ["N", 0.3333, 0.6667, 0.4082], ["N", 0.3333, 0.1667, 0.4082], ["N", 0.5, 0.5, 0.4082], ["N", 0.6667, 0.8333, 0.4082], ["N", 0.5, 0.0, 0.4082], ["N", 0.6667, 0.3333, 0.4082], ["N", 0.8333, 0.6667, 0.4082], ["N", 0.8333, 0.1667, 0.4082], ["Ga", 0.0, 0.5, 0.3675], ["Ga", 0.1667, 0.8333, 0.3675], ["Ga", 0.0, 0.0, 0.3675], ["Ga", 0.1667, 0.3333, 0.3675], ["Ga", 0.3333, 0.6667, 0.3675], ["Ga", 0.3333, 0.1667, 0.3675], ["Ga", 0.5, 0.5, 0.3675], ["Ga", 0.6667, 0.8333, 0.3675], ["Ga", 0.5, 0.0, 0.3675], ["Ga", 0.6667, 0.3333, 0.3675], ["Ga", 0.8333, 0.6667, 0.3675], ["Ga", 0.8333, 0.1667, 0.3675], ["N", 0.1667, 0.6667, 0.3541], ["N", 0.3333, 1.0, 0.3541], ["N", 0.1667, 0.1667, 0.3541], ["N", 0.3333, 0.5, 0.3541], ["N", 0.5, 0.8333, 0.3541], ["N", 0.5, 0.3333, 0.3541], ["N", 0.6667, 0.6667, 0.3541], ["N", 0.8333, 1.0, 0.3541], ["N", 0.6667, 0.1667, 0.3541], ["N", 0.8333, 0.5, 0.3541], ["N", 0.0, 0.8333, 0.3541], ["N", 1.0, 0.3333, 0.3541], ["H", 0.3333, 1.0, 0.3329], ["H", 0.1667, 0.1667, 0.3329], ["H", 0.3333, 0.5, 0.3329], ["H", 0.5, 0.8333, 0.3329], ["H", 0.6667, 0.6667, 0.3329], ["H", 0.6667, 0.1667, 0.3329], ["H", 0.8333, 0.5, 0.3329], ["H", 0.0, 0.8333, 0.3329], ["H", 1.0, 0.3333, 0.3329], ["Ga", 0.9997, 0.4982, 0.999], ["Ga", 0.1687, 0.8297, 0.0001], ["Ga", 0.0012, 0.9995, 1.0], ["Ga", 0.1656, 0.3275, 0.0013], ["Ga", 0.3338, 0.6648, 0.9992], ["Ga", 0.3336, 0.1652, 0.0012], ["Ga", 0.4993, 0.5005, 0.9987], ["Ga", 0.6686, 0.8352, 0.9997], ["Ga", 0.499, 0.002, 0.9998], ["Ga", 0.6668, 0.3348, 0.9995], ["Ga", 0.8307, 0.6642, 0.0], ["Ga", 0.833, 0.1692, 0.9992], ["N", 0.1668, 0.6617, 0.0134], ["N", 0.3319, 0.9974, 0.0137], ["N", 0.1664, 0.1618, 0.0146], ["N", 0.3331, 0.4982, 0.0127], ["N", 0.5, 0.8336, 0.0121], ["N", 0.5002, 0.3353, 0.0129], ["N", 0.6647, 0.6666, 0.0131], ["N", 0.8352, 0.003, 0.0128], ["N", 0.6659, 0.1679, 0.0132], ["N", 0.8356, 0.5005, 0.0129], ["N", 0.0005, 0.8306, 0.0125], ["N", 0.0009, 0.3339, 0.0129], ["Ga", 0.1665, 0.6655, 0.0538], ["Ga", 0.3332, 0.9995, 0.0541], ["Ga", 0.1665, 0.1656, 0.0545], ["Ga", 0.3338, 0.5, 0.0537], ["Ga", 0.5, 0.8335, 0.0534], ["Ga", 0.5004, 0.3342, 0.0537], ["Ga", 0.6661, 0.6665, 0.0538], ["Ga", 0.8338, 0.0009, 0.0536], ["Ga", 0.6666, 0.167, 0.0537], ["Ga", 0.834, 0.5002, 0.0537], ["Ga", 0.0003, 0.833, 0.0536], ["Ga", 0.9999, 0.3337, 0.0537], ["N", 0.0, 0.5, 0.0673], ["N", 0.1667, 0.8333, 0.0673], ["N", 0.0, 0.0, 0.0673], ["N", 0.1667, 0.3333, 0.0673], ["N", 0.3333, 0.6667, 0.0673], ["N", 0.3333, 0.1667, 0.0673], ["N", 0.5, 0.5, 0.0673], ["N", 0.6667, 0.8333, 0.0673], ["N", 0.5, 0.0, 0.0673], ["N", 0.6667, 0.3333, 0.0673], ["N", 0.8333, 0.6667, 0.0673], ["N", 0.8333, 0.1667, 0.0673], ["Ga", 0.0, 0.5, 0.108], ["Ga", 0.1667, 0.8333, 0.108], ["Ga", 0.0, 0.0, 0.108], ["Ga", 0.1667, 0.3333, 0.108], ["Ga", 0.3333, 0.6667, 0.108], ["Ga", 0.3333, 0.1667, 0.108], ["Ga", 0.5, 0.5, 0.108], ["Ga", 0.6667, 0.8333, 0.108], ["Ga", 0.5, 0.0, 0.108], ["Ga", 0.6667, 0.3333, 0.108], ["Ga", 0.8333, 0.6667, 0.108], ["Ga", 0.8333, 0.1667, 0.108], ["N", 0.1667, 0.6667, 0.1213], ["N", 0.3333, 1.0, 0.1213], ["N", 0.1667, 0.1667, 0.1213], ["N", 0.3333, 0.5, 0.1213], ["N", 0.5, 0.8333, 0.1213], ["N", 0.5, 0.3333, 0.1213], ["N", 0.6667, 0.6667, 0.1213], ["N", 0.8333, 1.0, 0.1213], ["N", 0.6667, 0.1667, 0.1213], ["N", 0.8333, 0.5, 0.1213], ["N", 0.0, 0.8333, 0.1213], ["N", 1.0, 0.3333, 0.1213], ["Ga", 0.1667, 0.6667, 0.162], ["Ga", 0.3333, 1.0, 0.162], ["Ga", 0.1667, 0.1667, 0.162], ["Ga", 0.3333, 0.5, 0.162], ["Ga", 0.5, 0.8333, 0.162], ["Ga", 0.5, 0.3333, 0.162], ["Ga", 0.6667, 0.6667, 0.162], ["Ga", 0.8333, 1.0, 0.162], ["Ga", 0.6667, 0.1667, 0.162], ["Ga", 0.8333, 0.5, 0.162], ["Ga", 0.0, 0.8333, 0.162], ["Ga", 1.0, 0.3333, 0.162], ["N", 0.0, 0.5, 0.1754], ["N", 0.1667, 0.8333, 0.1754], ["N", 0.0, 0.0, 0.1754], ["N", 0.1667, 0.3333, 0.1754], ["N", 0.3333, 0.6667, 0.1754], ["N", 0.3333, 0.1667, 0.1754], ["N", 0.5, 0.5, 0.1754], ["N", 0.6667, 0.8333, 0.1754], ["N", 0.5, 0.0, 0.1754], ["N", 0.6667, 0.3333, 0.1754], ["N", 0.8333, 0.6667, 0.1754], ["N", 0.8333, 0.1667, 0.1754], ["Ga", 0.0, 0.5, 0.2161], ["Ga", 0.1667, 0.8333, 0.2161], ["Ga", 0.0, 0.0, 0.2161], ["Ga", 0.1667, 0.3333, 0.2161], ["Ga", 0.3333, 0.6667, 0.2161], ["Ga", 0.3333, 0.1667, 0.2161], ["Ga", 0.5, 0.5, 0.2161], ["Ga", 0.6667, 0.8333, 0.2161], ["Ga", 0.5, 0.0, 0.2161], ["Ga", 0.6667, 0.3333, 0.2161], ["Ga", 0.8333, 0.6667, 0.2161], ["Ga", 0.8333, 0.1667, 0.2161], ["N", 0.1667, 0.6667, 0.2294], ["N", 0.3333, 1.0, 0.2294], ["N", 0.1667, 0.1667, 0.2294], ["N", 0.3333, 0.5, 0.2294], ["N", 0.5, 0.8333, 0.2294], ["N", 0.5, 0.3333, 0.2294], ["N", 0.6667, 0.6667, 0.2294], ["N", 0.8333, 1.0, 0.2294], ["N", 0.6667, 0.1667, 0.2294], ["N", 0.8333, 0.5, 0.2294], ["N", 0.0, 0.8333, 0.2294], ["N", 1.0, 0.3333, 0.2294], ["H", 0.3333, 1.0, 0.2506], ["H", 0.1667, 0.1667, 0.2506], ["H", 0.3333, 0.5, 0.2506], ["H", 0.5, 0.8333, 0.2506], ["H", 0.6667, 0.6667, 0.2506], ["H", 0.6667, 0.1667, 0.2506], ["H", 0.8333, 0.5, 0.2506], ["H", 0.0, 0.8333, 0.2506], ["H", 1.0, 0.3333, 0.2506], ["O", 0.9427, 0.1639, 0.6735], ["O", 0.2526, 0.0536, 0.9172], ["O", 0.0967, 0.9181, 0.7193], ["Nb", 0.0267, 0.3311, 0.6932], ["O", 0.076, 0.2427, 0.7742], ["O", 0.9386, 0.321, 0.9065], ["O", 0.3703, 0.3703, 0.6691], ["O", 0.1827, 0.7928, 0.963], ["O", 0.6615, 0.8577, 0.6229], ["O", 0.9765, 0.8717, 0.9128], ["O", 0.5052, 0.4971, 0.9053], ["Nb", 0.3228, 0.4879, 0.6476], ["O", 0.9734, 0.496, 0.6212], ["O", 0.1806, 0.4692, 0.6733], ["Nb", 0.5187, 0.2592, 0.7497], ["O", 0.2549, 0.5361, 0.7483], ["Ho", 0.5255, 0.0023, 0.708], ["Nb", 0.2908, 0.6644, 0.8359], ["O", 0.4646, 0.9459, 0.62], ["O", 0.2607, 0.7985, 0.8563], ["O", 0.9576, 0.9776, 0.6212], ["O", 0.4857, 0.4785, 0.6242], ["Nb", 0.3911, 0.5429, 0.9286], ["O", 0.7906, 0.4632, 0.9161], ["Nb", 0.8254, 0.0147, 0.6473], ["Nb", 0.2273, 0.1314, 0.8493], ["O", 0.6754, 0.2043, 0.6924], ["O", 0.7979, 0.8352, 0.8609], ["O", 0.4049, 0.9486, 0.9095], ["Nb", 0.8345, 0.8287, 0.9391], ["O", 0.0014, 0.5015, 0.9585], ["O", 0.3509, 0.439, 0.791], ["Nb", 0.2458, 0.9051, 0.8849], ["O", 0.5335, 0.3265, 0.7884], ["O", 0.134, 0.7298, 0.9082], ["Nb", 0.7664, 0.3693, 0.7112], ["O", 0.4468, 0.8563, 0.7455], ["O", 0.8815, 0.5773, 0.7206], ["Nb", 0.434, 0.3736, 0.8138], ["O", 0.6474, 0.156, 0.9194], ["Ho", 0.3297, 0.0009, 0.6446], ["O", 0.6017, 0.3956, 0.7238], ["Nb", 0.862, 0.5143, 0.6473], ["O", 0.4919, 0.7177, 0.9116], ["O", 0.3313, 0.2604, 0.7463], ["O", 0.494, 0.0141, 0.9616], ["Nb", 0.5123, 0.3405, 0.6496], ["O", 0.3999, 0.8871, 0.6724], ["O", 0.66, 0.9595, 0.67], ["O", 0.3596, 0.6596, 0.6217], ["O", 0.5124, 0.2917, 0.9195], ["O", 0.8039, 0.6645, 0.9618], ["Ho", 0.5986, 0.651, 0.8705], ["O", 0.1606, 0.2836, 0.9646], ["O", 0.2822, 0.1577, 0.8134], ["Nb", 0.0563, 0.7383, 0.7255], ["O", 0.1952, 0.3671, 0.6213], ["O", 0.9083, 0.4172, 0.6755], ["O", 0.3122, 0.3211, 0.8554], ["O", 0.462, 0.6639, 0.6669], ["Nb", 0.6504, 0.4845, 0.9316], ["Ho", 0.2494, 0.1333, 0.7046], ["Nb", 0.2784, 0.7127, 0.7557], ["O", 0.1437, 0.8661, 0.6202], ["O", 0.2176, 0.5309, 0.9155], ["O", 0.143, 0.278, 0.7154], ["O", 0.9329, 0.3521, 0.7236], ["O", 0.0429, 0.1278, 0.8589], ["O", 0.328, 0.6504, 0.96], ["O", 0.6848, 0.442, 0.6714], ["Nb", 0.1694, 0.1662, 0.9375], ["O", 0.0003, 0.9871, 0.9611], ["Ho", 0.1224, 0.3382, 0.8839], ["O", 0.8346, 0.1437, 0.6212], ["Ho", 0.5959, 0.9323, 0.9292], ["O", 0.169, 0.4928, 0.8499], ["O", 0.8302, 0.1999, 0.9618], ["Nb", 0.9364, 0.9618, 0.8824], ["O", 0.2029, 0.7105, 0.7162], ["O", 0.4602, 0.7026, 0.8483], ["O", 0.7295, 0.6704, 0.9144], ["O", 0.6746, 0.3572, 0.9616], ["Nb", 0.4965, 0.8238, 0.6476], ["Nb", 0.16, 0.6481, 0.9396], ["O", 0.3556, 0.0816, 0.865], ["O", 0.1494, 0.9946, 0.6666], ["Nb", 0.4397, 0.1144, 0.9336], ["O", 0.8548, 0.6711, 0.6234], ["O", 0.0343, 0.1319, 0.911], ["O", 0.8584, 0.8748, 0.6669], ["O", 0.2903, 0.6929, 0.7974], ["O", 0.3307, 0.1551, 0.9628], ["O", 0.0966, 0.9338, 0.8675], ["O", 0.7827, 0.9332, 0.9112], ["O", 0.681, 0.3756, 0.6229], ["O", 0.1195, 0.7422, 0.7625], ["O", 0.4091, 0.0931, 0.7277], ["Nb", 0.8158, 0.3081, 0.9325], ["Nb", 0.992, 0.8486, 0.6484], ["O", 0.6805, 0.2441, 0.746], ["O", 0.3992, 0.1934, 0.6205], ["O", 0.9793, 0.6903, 0.668], ["O", 0.6876, 0.8527, 0.9613], ["O", 0.4317, 0.1808, 0.6734], ["Nb", 0.2197, 0.3465, 0.7546], ["O", 0.2711, 0.3342, 0.9165], ["O", 0.5666, 0.5124, 0.8357], ["O", 0.4979, 0.5092, 0.9593]]}, "definitions": "The barrier for holes is the channel's valence edge less the insulator's, and that for electrons is the insulator's conduction edge less the channel's. By our own rule, the glass's valence edge passes over one filled level for every 20 anions, which in oxides usually puts it 0.2 to 0.7 eV under the highest, and with nitrogen can put it further. Its conduction edge passes over up to as many empty levels that are spread over fewer than ten atoms.", "run_times": ["r²SCAN and HSE06 on the channel's crystal in our DFT code (4 atoms): 11 s on 16 vCPUs (Intel Xeon).", "melt, quench and vibrations of the glass with PET-MAD, 6 runs (99 atoms): 928 to 1,948 s each on 4 vCPUs (AMD EPYC, Intel Xeon).", "r²SCAN relaxation of the glass in our DFT code, 6 runs (99 atoms): 305 to 1,123 s each on 16 vCPUs (Intel Xeon).", "levels of the glass in our DFT code, once with HSE06 and twice with dielectric-dependent PBE0, 6 runs (99 atoms): 369 to 822 s each on 16 vCPUs (Intel Xeon).", "melt and quench of the insulator on the channel with PET-MAD, 10 runs (276 atoms): 977 to 2,527 s each on 16 vCPUs (AMD EPYC).", "r²SCAN relaxation of the stack in our DFT code, 10 runs (366 atoms): 427 to 1,225 s each on 16 vCPUs (AMD EPYC, Intel Xeon)."]}